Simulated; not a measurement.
{"property": "XPS core-level shifts at a defect", "host": "4H-SiC", "formula": "SiC", "space_group": "P6_3mc", "defect": "Cu on a site of Si", "symbol": "Cu_Si(-3)", "charge": -3, "series": ["Core-level shifts of the host's atoms around a guest on a site of Si in 4H-SiC"], "method": "Every value is calculated by DFT, and not measured, in the plane-wave PAW program VASP 6.6.1. The cell has 160 sites, on a lattice from r²SCAN in our DFT code, with one mean-value k-point, a cutoff of 410 eV, a finer grid for the density than usual and the PAW files C, Cu and Si_GW. The start is the lowest state of this charge in an earlier search of many sites, shapes and spins, in r²SCAN and HSE06. Its relaxation is in the meta-GGA r²SCAN, as a closed shell. That state's bonds, charges and core levels are used to choose at most three atoms, within 5.5 Å of the defect. On that structure, r²SCAN, the screened hybrid HSE06 and the GGA PBEsol give each one's binding energy as the difference of two total energies (ΔSCF), without and with a whole core hole. Its electron leaves the cell, the valence electrons relax, and the atoms and the other core electrons are held. The hole has no spin, and there is no spin–orbit coupling. Such an energy holds a constant of the PAW file, so only its shift is given, from a reference in the same supercell. Our own code aligns each cell with the perfect one by its far atoms' core levels, and takes out the potential of a charged defect's images, as Kumagai and Oba's point charges (Phys. Rev. B 89, 195205) in the crystal's calculated static permittivity. Bader charges are from critic2, with the smooth valence density summed in the whole density's basins, so they can differ from all-electron ones. The warm-ups start from neutral atoms' density, which in a charged cell draws a harmless warning from VASP's mixer (BRMIX).", "definitions": "A positive shift is to a higher binding energy. It's that between two peaks of one sample, with one Fermi level, in the limit of few defects. A defect that moves the Fermi level also moves all the peaks together, which isn't counted. A charged defect's own potential is counted, with no screening by free carriers or by a nearby defect of the other sign. The initial-state part is from the Kohn–Sham core level in the ground state, and the screening part is the rest, which is negative where the electrons screen the hole better than at the reference. The final state is the one that an SCF with a closed shell reached, and there are no satellites, widths or intensities. Few atoms lie beside a dilute defect, so a shift doesn't show that its peak could be seen. A small v is a vacancy.", "lab_check": "This method missed its lab check, whose mark was a mean miss of 25%. On 36 shifts of a host's atom with one or two known bonds changed, r²SCAN's mean miss was 0.63 eV, or 56% of the measured shifts' mean size (59% in HSE06 and 52% in PBEsol). Of the 34 that were measured at 0.3 eV or more, it gave 33 the right sign and 1 almost no shift, but it gave the smaller shift of Si–H in silicon the wrong sign. All are lines of O, C, Si, Ge or As, so no metal's line was checked, and none was measured at a lone defect in a bulk crystal. They are of the same bond at a surface, at an interface or in a film, where its strain, screening and charge differ. Our shift was too large in 13 of the 14 where our defect was charged (mostly O–H), and too small in 15 of the 22 where it was neutral. On 6 shifts between two forms of a guest, mostly in heavily doped or implanted samples, r²SCAN's mean miss was 2.55 eV (89%), with every sign right. Most of that miss is from two shifts in SiO₂ between forms of opposite charge, which it made about 2.5 times too large.", "known_error": "In our tests in r²SCAN, a cell about twice as large moved 35 shifts at 16 charged defects by a mean 0.02 eV (1.5% of their mean size) and at most 0.08, and 12 shifts at 6 neutral ones by a mean 0.04 eV (6%) and at most 0.15, at a deep defect in silicon. A cutoff of 600 eV with harder PAW files for the light elements moved 20 shifts by a mean 0.01 eV (0.7%). Like atoms' core levels in the perfect cells differ by up to 0.04 eV, and mostly by under 0.01, so a shift of under 0.1 eV means little. Searching 47 defects again, with three times the random moves, found a state that was over 0.1 eV lower at 5 of their 154 stable charges (3%), all in oxides.", "notes": ["Cu's own line isn't given, as this defect is the reference for Cu's other forms in this crystal.", "In our tests on a few gas molecules, the frozen core of this PAW file for Si made Si 2p shifts about 10% larger than all-electron ΔSCF's in PySCF with bonds to F or Cl, and about 20% with bonds to O."], "lines": [{"line": "C 1s", "atom": "C4", "which": "the C whose bonds the defect changes most, or one of several such, which is on or near a site of its own, 2.0 Å from the nearest part of the defect", "neighbours_in_r²SCAN": "3 Si at 1.80 Å and 1 Cu at 2.04 Å", "Bader_charge_in_r²SCAN_e": -2.64, "against": "the line of C on the same kind of site in the perfect crystal", "shift_eV": {"r²SCAN": -2.41, "HSE06": -2.49, "PBEsol": -2.27}, "shift_from_the_mean_line_of_all_its_sites_eV": {"r²SCAN": -2.38, "HSE06": -2.46, "PBEsol": -2.24}, "agreement_between_methods": "The three methods agree on the sign. They span 0.22 eV, or 9% of their mean size.", "parts_in_r²SCAN_eV": {"initial_state": -2.31, "screening": -0.1}, "alignment_and_images_included_in_r²SCAN_eV": -1.01, "reference_sites_in_r²SCAN": [{"share": 0.5, "neighbours": "4 Si at 1.88 to 1.90 Å", "Bader_charge_e": -2.77, "shift_from_the_mean_eV": -0.03}, {"is_this_atom's": true, "share": 0.5, "neighbours": "4 Si at 1.89 Å", "Bader_charge_e": -2.77, "shift_from_the_mean_eV": 0.03}]}, {"line": "Si 2p", "atom": "Si9", "which": "of the Si at and around the defect, the one with the largest initial-state shift, which is on or near a site of its own, 3.0 Å from the nearest part of the defect", "neighbours_in_r²SCAN": "4 C at 1.80 to 1.91 Å", "Bader_charge_in_r²SCAN_e": 2.77, "against": "the line of Si on the same kind of site in the perfect crystal", "shift_eV": {"r²SCAN": -1.46, "HSE06": -1.47, "PBEsol": -1.41}, "shift_from_the_mean_line_of_all_its_sites_eV": {"r²SCAN": -1.44, "HSE06": -1.45, "PBEsol": -1.39}, "agreement_between_methods": "The three methods agree on the sign. They span 0.06 eV, or 4% of their mean size.", "parts_in_r²SCAN_eV": {"initial_state": -1.43, "screening": -0.03}, "alignment_and_images_included_in_r²SCAN_eV": -0.97, "reference_sites_in_r²SCAN": [{"share": 0.5, "neighbours": "4 C at 1.88 to 1.89 Å", "Bader_charge_e": 2.77, "shift_from_the_mean_eV": -0.02}, {"is_this_atom's": true, "share": 0.5, "neighbours": "4 C at 1.89 to 1.90 Å", "Bader_charge_e": 2.76, "shift_from_the_mean_eV": 0.02}]}], "structure_in_r²SCAN": {"shape": "One Cu lies on a 4-fold site of Si, with 4 C at 2.03 to 2.05 Å. The site of Si that holds Cu is of kind 2 of 2, which has 4 C at 1.89 to 1.90 Å in the perfect crystal.", "largest_force_eV_per_Å": 0.01, "triplet_above_the_closed_shell_at_this_structure_and_k_point_eV": 1.49, "nearest_and_most_shifted_atoms": {"columns": "atom, x, y and z (Å from the defect's middle), Bader charge (e), and initial-state shift (eV; C 1s and Si 2p) from its own site in the perfect crystal, or for one of the defect's own atoms from its reference", "rows": ["Cu1 0.000 0.000 0.000 +0.44 –", "C2 -1.661 -0.959 -0.675 -2.64 -2.28", "C3 0.009 1.920 -0.677 -2.64 -2.30", "C4 1.668 -0.952 -0.677 -2.64 -2.31", "C5 0.006 0.003 2.049 -2.62 -2.22", "Si6 -1.535 -2.624 -0.008 +2.77 -1.42", "Si7 -1.533 -0.884 -2.472 +2.78 -1.37", "Si8 -1.496 2.647 -0.010 +2.77 -1.42", "Si9 1.547 -2.619 -0.010 +2.77 -1.43", "Si10 -3.042 -0.019 -0.009 +2.77 -1.41", "Si11 1.546 -0.883 -2.473 +2.78 -1.38", "Si12 0.007 1.782 -2.474 +2.78 -1.38", "Si13 1.511 2.651 -0.011 +2.77 -1.42", "Si14 3.052 -0.017 -0.010 +2.77 -1.41", "Si15 -1.502 -0.868 2.517 +2.78 -1.36", "Si16 0.005 1.742 2.516 +2.78 -1.36"]}, "primitive_cell_Å": ["3.0779 0.0000 0.0000", "-1.5390 2.6655 0.0000", "0.0000 0.0000 10.0772"], "supercell_matrix": [[0, 4, 0], [2, -1, -1], [-5, -2, 0]], "nearest_image_Å": 12.3}, "run_times": ["r²SCAN relaxation in VASP, with core levels and a triplet's single point (160 atoms): 574 s on 16 vCPUs (AMD EPYC).", "r²SCAN relaxation of the perfect cell in VASP, with core levels (160 atoms): 178 s on 16 vCPUs (AMD EPYC).", "r²SCAN single point in VASP, and its Bader charges in critic2, 2 runs (160 atoms): 429 to 433 s each on 16 vCPUs (AMD EPYC).", "r²SCAN single points without a core hole and with each, in VASP, from a semilocal warm-up, 3 runs (160 atoms): 603 to 1,040 s each on 16 vCPUs (AMD EPYC, Intel Xeon).", "HSE06 single point without a core hole, in VASP, from a semilocal warm-up, 2 runs (160 atoms): 517 to 778 s each on 16 vCPUs (AMD EPYC, Intel Xeon).", "HSE06 single point with a core hole, in VASP, from a semilocal warm-up, 6 runs (160 atoms): 405 to 3,393 s each on 16 vCPUs (AMD EPYC, Intel Xeon).", "PBEsol single points without a core hole and with each, in VASP, from a semilocal warm-up, 3 runs (160 atoms): 200 to 403 s each on 16 vCPUs (AMD EPYC).", "PBEsol single point without a core hole, in VASP, from a semilocal warm-up (160 atoms): 79 s on 16 vCPUs (AMD EPYC)."]}